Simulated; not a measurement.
{"formula": "Pd6Ga2Sb", "space_group": "P-62m", "property": "electric field gradients and quadrupole couplings", "method": {"name": "r²SCAN", "program": "our DFT code", "known_error": "In our tests on 74 crystals, 83 quadrupole couplings of various elements lay typically 10% from the measured ones, and within 25% four times in five, though small ones can be far off."}, "notes": ["The gradients are for atoms at rest. Vzz is the tensor's principal value of largest size. A coupling is the size of eQVzz/h, for the isotope's tabulated quadrupole moment Q (Stone, IAEA, INDC(NDS)-0833, 2021). A site's number counts its element's sites in the structure's order.", "Spin–orbit coupling is left out, which can move the gradients at and beside Sb. In our tests it moved some heavy elements' by next to nothing, and Bi's in Bi₂Se₃ by over half."], "caution": "Some of these results are doubtful; see the notes after them.", "structure": {"cell": {"a": 7.005, "c": 3.35}, "sites": [["Pd", "3f", 0.2911, 0, 0], ["Pd", "3g", 0.6125, 0, 0.5], ["Ga", "2c", "1/3", "2/3", 0], ["Sb", "1b", 0, 0, 0.5]], "relaxed_in": "r²SCAN", "starting_structure": "a calculated one from the Alexandria database"}, "values": {"sites": {"Pd1": {"Vzz_1e21_V_per_m2": -2.6, "asymmetry": 0.94, "isotope": "105Pd", "quadrupole_coupling_size_MHz": 41.4, "highest_NQR_line_MHz": 11.1}, "Pd2": {"Vzz_1e21_V_per_m2": 3.13, "asymmetry": 0.19, "isotope": "105Pd", "quadrupole_coupling_size_MHz": 49.9, "highest_NQR_line_MHz": 14.9}, "Ga": {"Vzz_1e21_V_per_m2": 7.85, "asymmetry": 0.0, "isotope": "69Ga", "quadrupole_coupling_size_MHz": 32.5, "highest_NQR_line_MHz": 16.2}, "Sb": {"Vzz_1e21_V_per_m2": 10.8, "asymmetry": 0.0, "Vzz_axis": "along c", "isotope": "121Sb", "quadrupole_coupling_size_MHz": 142, "highest_NQR_line_MHz": 42.5}}}, "ground_state": {"method": "r²SCAN", "program": "our DFT code", "energy_above_hull_meV_per_atom": 54, "magnetic_order": "none"}, "notes_on_the_results": {"notes": ["By Löwdin's projections, Sb's p orbital along the axis of Vzz holds 1.01 electrons, and the two across it 1.14 each on average. These counts move charge from anions to cations, so they compare only between sites with like neighbours, and to about 0.03 electron. In our tests an imbalance of under 0.2 electron followed the gradient poorly.", "The gradient at Pd1 and Pd2 is what is left of large parts that cancel. In our repeats of gradients over 0.3 × 10²¹ V/m² that passed our other checks, our DFT code's and VASP's sizes differed by over a quarter at 3 of 36 sites of Pd and 12 of 55 of Pt.", "At Pd1, Pd2 and Ga, a coarser mesh of k-points may change the gradient by up to a quarter, or by 0.04 × 10²¹ V/m² where it is small.", "Where the asymmetry is near 1, Vzz's sign and axis say little."]}, "run_times": {"this_property": ["Our DFT code, r²SCAN single point with electric field gradients (9 atoms, 3,456 k-points): 19 s on 16 vCPUs (AMD EPYC).", "Our DFT code, r²SCAN single point with electric field gradients (9 atoms, 1,539 k-points): 49 s on 4 vCPUs (AMD EPYC).", "Our DFT code, r²SCAN single point (9 atoms, 735 k-points): 33 s on 4 vCPUs (AMD EPYC).", "Together these used 11 vCPU-minutes."]}}